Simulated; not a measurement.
{"formula": "LiPO2F2", "space_group": "C2/c", "property": "refractive index and optical absorption", "method": {"name": "r²SCAN by independent particles, moved to HSE06's gap, without excitons, local fields, phonons or spin–orbit coupling", "program": "dft", "known_error": "In our tests on 54 crystals with direct gaps over 1.2 eV, it missed the refractive index measured below the gap by 3% on average, while Abbe numbers were about a quarter too high, and absorption near the edge was often only half the measured."}, "notes": ["The onsets share the error of HSE06's gap. In our tests on 19 crystals other than halides to which it gave over 6 eV, HSE06 missed the measured gap, mostly an edge of absorption, by 0.65 eV on average, and was usually too narrow.", "The remaining notes are on the crystal's structure and ground state.", "The gap in r²SCAN is typically 20 to 30% too narrow, by our tests."], "structure": {"cell": {"a": 9.255, "b": 19.455, "c": 8.141, "beta": 106.77}, "sites": [["Li", "8f", 0.068, 0.0625, 0.02], ["Li", "8f", 0.1849, 0.1876, -0.0111], ["P", "4e", 0, 0.1878, 0.25], ["P", "4e", 0, 0.6889, 0.25], ["P", "8f", 0.2431, 0.0632, 0.7524], ["O", "8f", 0.0609, 0.1499, 0.1264], ["O", "8f", 0.1272, 0.0265, 0.6161], ["O", "8f", 0.1229, 0.2733, 0.8747], ["O", "8f", 0.1956, 0.0999, 0.888], ["F", "8f", 0.0716, 0.3625, 0.6513], ["F", "8f", 0.121, 0.2392, 0.35], ["F", "8f", 0.1284, 0.4873, 0.163], ["F", "8f", 0.171, 0.3863, 0.332]], "relaxed_in": "r²SCAN", "starting_structure": "a calculated one from the Materials Cloud three-dimensional crystals database, as copied in the data set Massive Atomic Diversity"}, "values": {"refractive_index_at_long_wavelengths": 1.38, "electronic_permittivity": 1.9, "refractive_index_at_589_nm": 1.38, "refractive_index_at_589_nm_by_polarisation": {"along b": 1.38, "along a": 1.38, "perpendicular to the ab plane": 1.39}, "birefringence_at_long_wavelengths": 0.014, "birefringence_at_589_nm": 0.014, "abbe_number": 94, "onset_of_direct_absorption_at_1_per_μm_eV": 8.4, "onset_above_band_gap_eV": 0.55, "onset_of_direct_absorption_at_10_per_μm_eV": 9.7, "direct_absorption_at_589_nm_per_μm": 0, "efficiency_of_an_ideal_solar_cell_0.5_μm_thick_by_direct_absorption_percent": 0.0}, "ground_state": {"method": "r²SCAN", "program": "dft", "energy_above_hull_meV_per_atom": 0, "magnetic_order": "none"}, "notes_on_the_results": {"notes": ["Every transition is moved up by 1.16 eV, which makes the least direct gap 7.89 eV, as in HSE06. The band gap in HSE06 is 7.85 eV, and without phonons nothing is absorbed between the two.", "The transition across r²SCAN's least direct gap, at Γ, is forbidden or nearly so: its Kane energy 2|p|²/m is under 0.01 eV. The first transition at that point whose mean Kane energy is 1 eV or more lies 1.31 eV higher.", "Direct absorption that is under 1 per μm, but can still matter in a thick piece, begins at the least direct gap of 7.89 eV.", "Some polarisation reaches 1 per μm at 8.14 eV, and at 9.15 eV all of them do, a spread of 1.01 eV. The first polarisation lies nearly perpendicular to the ab plane and the last along b, 90° apart.", "Up to 15 eV, the mean ε₂, smoothed by 0.1 eV, has a peak of 2.1 at 11.8 eV."]}, "run_times": {"this_property": ["HSE06 single point with band energies (48 atoms, 12 k-points, bands at 4 k-points): 35 s on 32 vCPUs (AMD EPYC).", "r²SCAN single point with independent-particle optics (48 atoms, 24 k-points, 304 bands, k·p interpolation between the k-points): 69 s on 16 vCPUs (AMD EPYC).", "r²SCAN single point with independent-particle optics (48 atoms, 24 k-points, 1 k-point for the optics, 109 empty bands): 26 s on 16 vCPUs (AMD EPYC).", "Together these used 44 vCPU-minutes."]}}